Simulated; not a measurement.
{"property": "core-level binding energies and their shifts (XPS)", "surface": "amorphous SiO₂ with 4.1 OH per nm²", "species": "MeOH (methanol), adsorbed whole. No atom of it is within bonding distance of the surface. It donates 1 hydrogen bond and accepts 1 hydrogen bond.", "structure_from": "r²SCAN+rVV10 in our DFT code relaxed it, after a search with a learned potential. It's the lowest structure found in which the adsorbate stays whole, and its reactions, which may lead lower, weren't searched for. In that functional it lies at -0.89 eV from the clean slab and the free adsorbate.", "series": ["Core levels after adsorption of water and the alcohols, ROH, on amorphous SiO₂ with 4.1 OH per nm², changing the group R", "Core levels after adsorption of MeOH on hydroxylated amorphous oxides, changing the oxide", "Core levels after adsorption of MeOH on hydroxylated SiO₂, changing its form and face", "Core levels after adsorption of MeOH on the metals, nitrides and oxides that meet in selective deposition, changing the surface", "Core levels after adsorption of MeOH on amorphous SiO₂, changing how the surface is ended"], "slab": "The slab was cut from a glass that the learned potential PET-MAD-S 1.6 quenched from the melt, and that r²SCAN+rVV10 relaxed to zero stress. Its lower part is held, and the cut bonds there are capped with H or OH. That potential chose which silanols to condense, and annealed the top, and r²SCAN+rVV10 then chose among several forms. Here its cell has 61 O, 29 Si, 16 H and C in all, on 1.45 nm², which makes 0.69 of the added species per nm². This is one patch of 1.5 nm² of one glass, whose sites differ from each other and from other patches'. It has strained small rings, and hollows about 5 Å deep. The clean face is metastable, as a rearranged form of a slab of 101 atoms lies about 1.6 eV lower in r²SCAN+rVV10.", "definition": "A binding energy is the energy that takes one electron out of that atom's core shell, with the other electrons relaxed and the nuclei held, as in the main line of an X-ray photoelectron spectrum (XPS). It counts from the clean face's vacuum level, with the substrate's own lines held where they are on the clean face, as spectra are aligned in practice. A measured spectrum counts from the sample's Fermi level, and so lies several eV lower, so it's the distances between the lines here, the substrate's included, that compare with one. A shift is this line less the other, so that a positive one is a higher binding energy. Its initial-state part is the change in the depth of the shell's Kohn–Sham level without a hole, and its final-state part is the rest, which is negative where the hole is better screened. Satellites, multiplets and vibrations are left out.", "method": "Plane-wave PAW DFT in VASP 6.6.1, in r²SCAN, HSE06 and PBEsol, all on that one structure, with a cutoff of 450 eV, real-space projectors, Gaussian smearing of 0.05 eV, the Γ point, and the Coulomb kernel cut off across the vacuum. The PAW files are O, Si_GW, H and C. Each energy is the difference of two self-consistent total energies, with and without the hole (ΔSCF). The hole is spherical and has no spin, and the rest of the core is frozen. The runs have no spin. The electron leaves the slab. Our own classical correction turns the thin slab, with a hole in every cell, into a thick solid with one hole. It treats the hole as a charge in a layered dielectric (after Komsa and Pasquarello, Phys. Rev. Lett. 110, 095505, 2013), whose permittivity is the slab's own answer to a field in r²SCAN. With a hole the bands' fillings are held, with few or no empty bands, so VASP's warnings of too few bands and of their order are expected. The energy is minimised until a step gains under 3 meV, or for at most 16 steps (twice, if those still gain over 30), in PBEsol from the ground state's orbitals, and then in each other functional from the last one's. That aims at the state which grows out of the ground state, though where the hole pulls an empty level down, electrons can drift into it. Charges are Bader's, from critic2, and count the hole's own. They're only a rough guide to a shift, since a hole makes its atom's basin swell, and the border between two atoms of one element moves easily. So a species' gain of Bader electrons overstates what the hole draws from the slab, most of all where its atom is bonded to the surface. A bond here is a distance within about 0.4 Å of the sum of two covalent radii.", "scale": "The calculation gives only differences, so each functional is made to match one measured line of each element, which no shift depends on: O 1s at 539.9 eV in H2O gas (as given by Ozaki et al., 2016); C 1s at 290.84 eV in CH4 gas (as given by Wang and Chong, 2025); Si 2p3/2 at 107.1 eV in SiH4 gas (our estimate from the 107.3 eV that Ozaki et al., 2016 give for Si 2p, which we take for the doublet's centre).", "known_errors": "Our lab check was on OH, water and small molecules on oxides, half of them on TiO₂. r²SCAN missed 14 measured shifts between two lines of one element in one sample by 0.30 eV on average, or 11% of their mean size (HSE06 by 0.31 eV and PBEsol by 0.29 eV), and by 1.1 at most, and had the right sign in 14 of the 14 of 0.2 eV or more. It missed 4 distances between lines of unlike elements by 0.34 eV on average, or 0.16% (HSE06 by 0.26 eV and PBEsol by 0.53 eV), and by 0.5 at most. That met our own marks. It had no case like this one, with such a species on this sort of substrate, so these values' errors may be larger. On the molecules by which we chose the PAW files, r²SCAN's shifts differed on average from those of all-electron PySCF, whose whole core relaxes, by 0.03 eV for O (2%; 8 molecules; 0.05 eV in the final-state part alone), 0.05 eV for C (1%; 10 molecules; 0.03 eV in the final-state part alone) and 0.18 eV for Si (7%; 6 molecules; 0.11 eV in the final-state part alone). In tests on a few insulators and semiconductors, a line moved by 0.03 eV on average and 0.16 at most with the holes twice as far apart, at the same coverage (21 holes, in PBEsol); by 0.03 eV on average and 0.10 at most with a thicker slab (9 holes, in PBEsol); by 0.01 eV on average and 0.08 at most with a finer k-mesh (15 holes, in PBEsol); by 0.03 eV on average and 0.13 at most with a cutoff of 600 eV and exact projectors (9 holes, in r²SCAN). Between our thin slabs of one compound, the distance of the substrate's own lines from each other varies by up to about 0.4 eV (0.7 in SrTiO₃). No shift of a surface species from a free molecule was checked against measurements, and such a one also has the error of the face's vacuum level. The lines are for this coverage, and include the field of the species in the other cells. In three PBEsol tests outside metals, a quarter of the coverage moved a line by 0.14 to 0.37 eV, or 14 to 27% of the species' change to the vacuum level. A line also depends on its structure: bonds 0.02 Å shorter moved one molecule's Hf 4f by 0.22 eV.", "substrate": {"about": "Its own lines are of a hole on one atom near the clean slab's middle, which is only 5 Å under its outermost atoms, moved by their initial-state shifts to the mean of that element's atoms there.", "binding_energy_eV": {"Si 2p3/2": {"r²SCAN": 108.86, "HSE06": 108.91, "PBEsol": 108.59}, "O 1s": {"r²SCAN": 538.2, "HSE06": 538.17, "PBEsol": 538.16}}, "standard_deviation_of_those_atoms'_levels_in_r²SCAN_eV": {"Si": 0.18, "O": 0.16}, "electronic_permittivity_in_the_slab's_middle_in_r²SCAN": 2.3, "change_of_the_vacuum_level_from_the_clean_face's_in_r²SCAN_eV": -0.05}, "lines": [{"line": "O 1s", "atom": "O1", "which_is": "O in MeOH (which has no bond to the surface), bonded to H and C", "atoms_like_it_with_itself": 1, "bond_lengths_ang": {"H": [0.97], "C": [1.43]}, "hydrogen_bonds": ["accepted from O, 1.61 Å from the H", "donated to O, 1.86 Å from the H"], "height_over_the_clean_face's_outermost_heavy_atom_ang": -0.9, "binding_energy_eV": {"r²SCAN": 538.78, "HSE06": 538.76, "PBEsol": 538.79}, "shifts": [{"from": "the substrate's own line", "eV": {"r²SCAN": 0.57, "HSE06": 0.59, "PBEsol": 0.63}, "initial-state_part_in_r²SCAN_eV": 0.02, "final-state_part_in_r²SCAN_eV": 0.55}, {"from": "free MeOH's O bonded to H and C", "eV": {"r²SCAN": -0.33, "HSE06": -0.34, "PBEsol": -0.39}, "initial-state_part_in_r²SCAN_eV": 0.96, "final-state_part_in_r²SCAN_eV": -1.29}], "in_r²SCAN": {"bader_charge_without_and_with_the_hole_e": [-1.22, null], "species'_gain_of_bader_electrons_with_the_hole": 0.12, "correction_for_the_hole's_images_already_included_eV": 2.26}}, {"line": "C 1s", "atom": "C2", "which_is": "C in MeOH (which has no bond to the surface), bonded to 3 H and O", "atoms_like_it_with_itself": 1, "bond_lengths_ang": {"H": [1.09, 1.09, 1.09], "O": [1.43]}, "height_over_the_clean_face's_outermost_heavy_atom_ang": -0.5, "binding_energy_eV": {"r²SCAN": 292.2, "HSE06": 292.22, "PBEsol": 292.1}, "shifts": [{"from": "free MeOH's C bonded to 3 H and O", "eV": {"r²SCAN": -0.31, "HSE06": -0.31, "PBEsol": -0.38}, "initial-state_part_in_r²SCAN_eV": 0.59, "final-state_part_in_r²SCAN_eV": -0.9}], "in_r²SCAN": {"bader_charge_without_and_with_the_hole_e": [0.56, -0.58], "species'_gain_of_bader_electrons_with_the_hole": 0.07, "correction_for_the_hole's_images_already_included_eV": 2.3}}], "agreement_of_the_functionals": {"shifts_whose_sign_they_agree_on": 3, "shifts_whose_sign_they_disagree_on": 0, "their_mean_span": "0.06 eV, or 16% of the shifts' mean size"}, "clean_face's_top_atoms'_binding_energies_in_r²SCAN_eV": ["O bonded to H and Si, 0.0 Å deep: 537.80", "O bonded to H and Si, 0.4 Å deep: 538.92", "O bonded to 2 Si, 2.8 Å deep: 538.15"], "structure": {"about": "In Å, with z along the outward normal. The atoms with lines are numbered, and the rest of the species and the slab's nearest atoms follow.", "cell_ang": [[12.048, 0.0, 0.0], [-0.184, 12.041, 0.0], [0.0, 0.0, 21.0]], "atoms": ["O1 0.00 0.00 0.00", "C2 1.38 -0.04 0.38", "H 1.50 -0.24 1.45", "H 1.92 -0.79 -0.20", "H 1.80 0.94 0.15", "H -0.42 -0.85 0.21", "H -0.97 1.23 0.37", "O -1.47 -2.37 0.43", "H -1.60 -2.86 1.24", "O -1.62 1.98 0.51", "O -2.05 -1.50 -1.89", "Si -2.47 -2.64 -0.84", "O 1.01 1.28 -2.67", "O 1.24 -1.40 -3.05", "O 1.27 3.85 -1.56", "O 2.23 -3.73 -2.01", "Si 0.47 2.81 -2.55"]}, "run_times": ["the ground state of a slab in VASP, in PBEsol and then r²SCAN and then HSE06, with its answer to a field (107 atoms): 954 s on 16 vCPUs (AMD EPYC).", "a core hole of a slab in VASP, in PBEsol and then r²SCAN and then HSE06, 2 runs (107 atoms): 459 to 479 s each on 16 vCPUs (AMD EPYC)."]}